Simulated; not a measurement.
{"formula": "Cs5Hg19", "space_group": "I4/m", "property": "optical response and colour of a metal", "method": {"name": "r²SCAN", "program": "dft", "known_error": "In our tests on 21 metals, its reflectance near 633 nm missed the measured one by 4 percentage points in the median, but by 19 to 28 in copper, TiN and AuAl₂, and in an earlier test by 38 in VN."}, "notes": ["The spectrum is that of independent particles, without local fields or spin–orbit coupling. The free electrons' damping isn't calculated, but taken as 0.1 eV. The transitions between bands are smeared by 0.1 eV, and their lifetimes, which would smooth peaks and dips, are left out.", "A reflectance is a flat surface's at normal incidence, and the colour is that of its mirror reflection in daylight. They and ε are means over polarisations. The film is free-standing and has that mean ε, and the sunlight is AM1.5G. The sphere is far smaller than the wavelength, and a value for a range is a mean over photon energy.", "The lowest plasmon is taken as the first energy at which ε₁ rises through zero with an ε₂ under 2, or under 5 if that zero is sharp. The strongest peak of energy loss can lie far higher."], "caution": "The crystal's structure or ground state is in some doubt; see the notes after the results.", "values": {"unscreened_plasma_energy_of_free_electrons_eV": 2.25, "least_unscreened_plasma_energy_over_polarisations_eV": 1.57, "polarisation_of_plasmon_and_onset": "across c", "lowest_plasmon_eV": 6.43, "interband_onset_eV": null, "reflectance_percent": {"450 nm": 43, "550 nm": 39, "633 nm": 37, "650 nm": 38}, "permittivity_at_633_nm": {"ε1": 4.4, "ε2": 10}, "interband_ε2": {"0.5 eV": 37, "0.75 eV": 16, "1 eV": 8.7, "1.25 eV": 9.8, "1.5 eV": 12, "2 eV": 10, "3 eV": 13, "5 eV": 2.7}, "colour_CIELAB": {"L*": 69, "a*": 0, "b*": -5, "C*": 5}, "sunlight_absorbed_by_an_opaque_piece_percent": 56, "daylight_through_a_10_nm_film_percent": 37, "width_of_hyperbolic_range_eV": 0.0, "absorption_of_a_small_sphere_in_water_um2_per_um3": {"400 to 700 nm": 16, "700 to 1350 nm": 9.4}, "mean_interband_ε2_from_800_to_2500_nm": 14}, "structure": {"cell": {"a": 12.091, "c": 10.982}, "sites": [["Cs", "2a", 0, 0, 0], ["Cs", "8h", 0.1759, 0.381, 0], ["Hg", "2b", 0, 0, 0.5], ["Hg", "4d", 0, 0.5, 0.25], ["Hg", "16i", 0.0811, 0.1723, 0.2812], ["Hg", "16i", 0.1134, 0.7025, 0.1403]], "relaxed_in": "r²SCAN", "starting_structure": "a measured one from the Crystallography Open Database"}, "ground_state": {"method": "r²SCAN", "program": "dft", "energy_above_hull_meV_per_atom": 0, "magnetic_order": "none"}, "notes_on_the_results": {"notes": ["The free electrons' plasma energy is 2.25 eV (2.5 across c and 1.6 along c). The plasmon is given for light polarised across c, where the crystal conducts best. That polarisation's ε₁ first rises through zero at 1.10 eV, but with an ε₂ of 9.9 that is too damped to count as a plasmon. The lowest zero that is sharp, or has little loss, is the plasmon at 6.43 eV. By axis, the lowest plasmons are: 6.43 eV (a zero at 1.10 eV is too damped) across c and 6.19 eV (a zero at 0.96 eV is too damped) along c.", "Up to 8 eV, the mean ε₂ of the transitions between bands has a local peak of 13 at 2.8 eV. For light polarised across c, the ε₂ of the transitions between bands is already over 1 at 0.3 eV, the lowest energy that is looked at, so no onset is given. A clear window, in which it stays under 1 just above the plasmon, is looked for only where the plasmon lies under 5 eV.", "At 633 nm, depending on the polarisation, it reflects 40% across c and 33% along c, a contrast of 7 points.", "Between 0.5 and 5 eV, a small sphere of it in water absorbs with its most prominent peak at 4.95 eV, where its cross-section for each volume is 147 μm² per μm³ and ε is −2.2 + 2.4i for the polarisation that absorbs most. The sphere's plasmon needs ε₁ near −3.5 and a small ε₂.", "From 2.83 eV to 3.50 eV, ε₁ is negative for one polarisation and positive for another, and that is the widest of several such stretches. But to count as hyperbolic it has to be larger in size than ε₂ in both, and no such range is 0.05 eV wide. Within that stretch it comes nearest at 3.18 eV, where ε is −2.8 + 13i across c and 2.4 + 11i along c.", "The remaining notes are on the crystal's structure and ground state.", "Its volume ends 7% larger than in the measured structure from which it began, which is beyond the usual error."]}, "run_times": {"this_property": ["r²SCAN single point with independent-particle optics (24 atoms, 72 k-points, 36-point k-mesh for the optics, 429 bands, k·p interpolation between the k-points): 97 s on 16 vCPUs (AMD EPYC)."]}}